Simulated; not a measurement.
{"formula": "CaGa2As2O7", "space_group": "R32", "property": "spin–orbit splittings at the band edges", "method": {"name": "r²SCAN with spin–orbit coupling", "program": "dft", "known_error": "In our tests on 11 semiconductors with no atom heavier than tellurium, r²SCAN's split-off energies were typically 5% under the measured ones (in Carrier and Wei, arXiv:cond-mat/0403409), while its gaps are usually too narrow, and its spin splittings have had only one test against measurement (Sakano et al., arXiv:1205.3005)."}, "notes": ["The bands, and so the gap, were made self-consistent with spin–orbit coupling, with no atom moved.", "Coordinates of k are in the reciprocal axes of the conventional cell.", "The remaining notes are on the crystal's structure and ground state.", "The gap in r²SCAN is typically 20 to 30% too narrow, by our tests."], "structure": {"cell": {"a": 5.174, "c": 23.58}, "sites": [["Ca", "3a", 0, 0, 0], ["Ga", "6c", 0, 0, 0.425], ["As", "6c", 0, 0, 0.2317], ["O", "3b", 0, 0, 0.5], ["O", "18f", 0.0264, 0.3103, 0.2704]], "relaxed_in": "r²SCAN", "starting_structure": "a calculated one from the Open Quantum Materials Database"}, "values": {"r²SCAN_gap_without_the_coupling_eV": 4.39, "r²SCAN_gap_with_the_coupling_eV": 4.39, "valence_top_at": "zone-boundary point k = (0.5, 0, 0.5)", "conduction_bottom_at": "near k = (0.32, 0.35, 0.22)", "valence_spin_splitting_meV": 0, "valence_spin_splitting_coefficient_α_eV_Å": "under 0.05", "conduction_spin_splitting_meV": 4}, "ground_state": {"method": "r²SCAN", "program": "dft", "energy_above_hull_meV_per_atom": 21, "magnetic_order": "none"}, "notes_on_the_results": {"notes": ["Without the coupling, neither edge is a threefold level that lies clear of the other bands, so no split-off energy is given.", "Spins at the valence edge: the band's two branches lie within 1 meV of each other. Near the zone-boundary point k = (0.5, 0, 0.5) they have no splitting that is linear in k, or one with a coefficient under 0.05 eV Å. The fit gives about 0.005, which is too small to be resolved here.", "Spins at the conduction edge: the band's two branches lie 4.5 meV apart. The edge is a valley away from the k-points at which time reversal makes them meet, so it has no linear coefficient."]}, "run_times": {"this_property": ["r²SCAN+SOC single point with band energies (12 atoms, 49 k-points, with a search for the band edges over many further k-points): 26 s on 16 vCPUs (AMD EPYC)."]}}